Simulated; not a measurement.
{"material": "amorphous Sc₀.₇Ti₀.₃O₁.₆₅ on 4H-SiC", "family": "amorphous insulators on GaN and silicon carbide", "design": {"channel": "4H-SiC", "host": "Sc", "guest": "Ti", "share": 0.3, "nitrogen": 0}, "what": "one periodic stack of amorphous Sc₀.₇Ti₀.₃O₁.₆₅ and 4H-SiC(0001), with two interfaces", "formula": "Sc26Ti11C120H24O73Si120", "method": "Quenched from the melt with the learned potential PET-MAD, and partly relaxed in r²SCAN with the channel's inner planes held. The barriers use this stack's line-up, HSE06 edges for the channel, and dielectric-dependent PBE0 edges for the vibrating glass. The channel is two mirrored halves, whose backs are capped with hydrogen and face each other across a gap.", "check_against_measurements": {"summary": "Barriers for holes were compared with 18 photoemission values from three groups, mostly of simple oxides on GaN. A change of insulator within one group's values was 0.63 eV off, against 1.03 eV for predicting no change, but among the metal oxides alone it was hardly better than predicting no change. Barriers for electrons failed the same check (1.6 eV off, no better than no change), and oxynitrides, the interface's own dipole and the other properties are unchecked.", "properties": {"barrier for holes": {"bar": "missed, with an error in a change of 0.63 eV, where 0.5 was allowed and predicting no change gives 1.03", "least_change_taken_as_resolved": "0.65 eV"}}, "failed": {"barrier for electrons": "an error in a change of 1.63 eV, against a bar of 0.50 and 1.60 for predicting no change"}}, "known_limit": "Against 12 measured cases on GaN and SiC, ten of this method's conduction edges were within about 0.8 eV, as often high as low. MgO's was about 3 eV too low, and that of an oxide of Al and Ti 1.5 eV too high. So a change in the barrier for electrons between insulators was no better than predicting none.", "caveats": ["By our own rule, a cell is partly crystallised if its cations' strongest Bragg peak is over half a perfect crystal's. Glassy ones have 0.15 to 0.4 of it, and some lie between.", "The hybrid's gaps of these glasses can miss those of real films by about 2 eV either way. Silica's is 9.9 eV against a measured 8.9 (Afanas'ev and Stesmans, 2000), and MgO's barriers on GaN are 2.3 eV for holes and 0.1 for electrons, against a measured 1.2 and 2.8 (Supardan and colleagues, 2019)."], "quench_ps": 14.1, "partly_crystallised": false, "strongest_bragg_peak_of_the_cations": 0.358, "barriers_ev": {"electrons": -0.056, "holes": 2.165}, "r2scan_gap_at_one_k_point_ev": 1.716, "largest_force_left_ev_angstrom": 0.72, "structure_from_learned_potential": {"lattice_angstrom": [[9.228, 5.328, 0.0], [-9.228, 5.328, 0.0], [0.0, 0.0, 43.31]], "sites_fractional": [["Si", 0.9981, 0.5038, 0.6332], ["Si", 0.1651, 0.8362, 0.6332], ["Si", 0.0016, 0.0027, 0.6328], ["Si", 0.1673, 0.3366, 0.6322], ["Si", 0.3362, 0.674, 0.6348], ["Si", 0.3372, 0.1731, 0.6325], ["Si", 0.503, 0.5098, 0.6331], ["Si", 0.6686, 0.8401, 0.6337], ["Si", 0.4991, 0.0055, 0.6338], ["Si", 0.6695, 0.3382, 0.6334], ["Si", 0.8319, 0.6711, 0.6325], ["Si", 0.8355, 0.1732, 0.6337], ["C", 0.1671, 0.6694, 0.6194], ["C", 0.3327, 0.0036, 0.6187], ["C", 0.1693, 0.1705, 0.6182], ["C", 0.3338, 0.5056, 0.619], ["C", 0.5004, 0.8393, 0.619], ["C", 0.5037, 0.3405, 0.6188], ["C", 0.6672, 0.6728, 0.618], ["C", 0.8355, 0.0064, 0.6189], ["C", 0.6674, 0.1699, 0.6191], ["C", 0.8332, 0.5033, 0.6182], ["C", 0.0005, 0.8364, 0.618], ["C", 0.0009, 0.3383, 0.6186], ["Si", 0.1668, 0.6669, 0.5752], ["Si", 0.333, 0.0004, 0.5749], ["Si", 0.1672, 0.1671, 0.5747], ["Si", 0.3334, 0.5013, 0.5751], ["Si", 0.4999, 0.8344, 0.5752], ["Si", 0.5009, 0.3349, 0.5749], ["Si", 0.6666, 0.6677, 0.5748], ["Si", 0.8334, 0.0011, 0.5751], ["Si", 0.6667, 0.1667, 0.5751], ["Si", 0.8331, 0.5003, 0.5747], ["Si", 0.0001, 0.8338, 0.5747], ["Si", 1.0, 0.3341, 0.5748], ["C", 0.1667, 0.5, 0.5602], ["C", 0.3333, 0.8333, 0.5602], ["C", 0.1667, 1.0, 0.5602], ["C", 0.3333, 0.3333, 0.5602], ["C", 0.5, 0.6667, 0.5602], ["C", 0.5, 0.1667, 0.5602], ["C", 0.6667, 0.5, 0.5602], ["C", 0.8333, 0.8333, 0.5602], ["C", 0.6667, 1.0, 0.5602], ["C", 0.8333, 0.3333, 0.5602], ["C", 0.0, 0.6667, 0.5602], ["C", 0.0, 0.1667, 0.5602], ["Si", 0.1667, 0.5, 0.5165], ["Si", 0.3333, 0.8333, 0.5165], ["Si", 0.1667, 1.0, 0.5165], ["Si", 0.3333, 0.3333, 0.5165], ["Si", 0.5, 0.6667, 0.5165], ["Si", 0.5, 0.1667, 0.5165], ["Si", 0.6667, 0.5, 0.5165], ["Si", 0.8333, 0.8333, 0.5165], ["Si", 0.6667, 1.0, 0.5165], ["Si", 0.8333, 0.3333, 0.5165], ["Si", 0.0, 0.6667, 0.5165], ["Si", 0.0, 0.1667, 0.5165], ["C", 0.1667, 0.6667, 0.5019], ["C", 0.3333, 0.0, 0.5019], ["C", 0.1667, 0.1667, 0.5019], ["C", 0.3333, 0.5, 0.5019], ["C", 0.5, 0.8333, 0.5019], ["C", 0.5, 0.3333, 0.5019], ["C", 0.6667, 0.6667, 0.5019], ["C", 0.8333, 0.0, 0.5019], ["C", 0.6667, 0.1667, 0.5019], ["C", 0.8333, 0.5, 0.5019], ["C", 0.0, 0.8333, 0.5019], ["C", 0.0, 0.3333, 0.5019], ["Si", 0.1667, 0.6667, 0.4583], ["Si", 0.3333, 0.0, 0.4583], ["Si", 0.1667, 0.1667, 0.4583], ["Si", 0.3333, 0.5, 0.4583], ["Si", 0.5, 0.8333, 0.4583], ["Si", 0.5, 0.3333, 0.4583], ["Si", 0.6667, 0.6667, 0.4583], ["Si", 0.8333, 0.0, 0.4583], ["Si", 0.6667, 0.1667, 0.4583], ["Si", 0.8333, 0.5, 0.4583], ["Si", 0.0, 0.8333, 0.4583], ["Si", 0.0, 0.3333, 0.4583], ["C", 1.0, 0.5, 0.4439], ["C", 0.1667, 0.8333, 0.4439], ["C", 0.0, 0.0, 0.4439], ["C", 0.1667, 0.3333, 0.4439], ["C", 0.3333, 0.6667, 0.4439], ["C", 0.3333, 0.1667, 0.4439], ["C", 0.5, 0.5, 0.4439], ["C", 0.6667, 0.8333, 0.4439], ["C", 0.5, 1.0, 0.4439], ["C", 0.6667, 0.3333, 0.4439], ["C", 0.8333, 0.6667, 0.4439], ["C", 0.8333, 0.1667, 0.4439], ["Si", 1.0, 0.5, 0.4002], ["Si", 0.1667, 0.8333, 0.4002], ["Si", 0.0, 0.0, 0.4002], ["Si", 0.1667, 0.3333, 0.4002], ["Si", 0.3333, 0.6667, 0.4002], ["Si", 0.3333, 0.1667, 0.4002], ["Si", 0.5, 0.5, 0.4002], ["Si", 0.6667, 0.8333, 0.4002], ["Si", 0.5, 1.0, 0.4002], ["Si", 0.6667, 0.3333, 0.4002], ["Si", 0.8333, 0.6667, 0.4002], ["Si", 0.8333, 0.1667, 0.4002], ["C", 0.1667, 0.6667, 0.3856], ["C", 0.3333, 0.0, 0.3856], ["C", 0.1667, 0.1667, 0.3856], ["C", 0.3333, 0.5, 0.3856], ["C", 0.5, 0.8333, 0.3856], ["C", 0.5, 0.3333, 0.3856], ["C", 0.6667, 0.6667, 0.3856], ["C", 0.8333, 0.0, 0.3856], ["C", 0.6667, 0.1667, 0.3856], ["C", 0.8333, 0.5, 0.3856], ["C", 0.0, 0.8333, 0.3856], ["C", 0.0, 0.3333, 0.3856], ["H", 0.1667, 0.6667, 0.3609], ["H", 0.3333, 0.0, 0.3609], ["H", 0.1667, 0.1667, 0.3609], ["H", 0.3333, 0.5, 0.3609], ["H", 0.5, 0.8333, 0.3609], ["H", 0.5, 0.3333, 0.3609], ["H", 0.6667, 0.6667, 0.3609], ["H", 0.8333, 0.0, 0.3609], ["H", 0.6667, 0.1667, 0.3609], ["H", 0.8333, 0.5, 0.3609], ["H", 0.0, 0.8333, 0.3609], ["H", 0.0, 0.3333, 0.3609], ["Si", 0.0051, 0.5037, 0.9994], ["Si", 0.1662, 0.8355, 0.9983], ["Si", 0.9971, 0.9998, 0.9986], ["Si", 0.1609, 0.3311, 0.9999], ["Si", 0.3347, 0.6734, 0.9992], ["Si", 0.332, 0.1686, 0.9993], ["Si", 0.4957, 0.4994, 0.9991], ["Si", 0.6661, 0.8341, 0.9997], ["Si", 0.4973, 0.9998, 0.0017], ["Si", 0.667, 0.3344, 0.9992], ["Si", 0.8318, 0.6642, 0.0007], ["Si", 0.8258, 0.1661, 0.0002], ["C", 0.1682, 0.6712, 0.0141], ["C", 0.3302, 0.0006, 0.0143], ["C", 0.1644, 0.1663, 0.014], ["C", 0.3297, 0.5016, 0.0132], ["C", 0.5003, 0.8343, 0.0151], ["C", 0.4998, 0.3349, 0.0138], ["C", 0.6643, 0.6657, 0.014], ["C", 0.8323, 0.0013, 0.0141], ["C", 0.6627, 0.1677, 0.015], ["C", 0.8351, 0.499, 0.0142], ["C", 0.9994, 0.8341, 0.0136], ["C", 0.9963, 0.3332, 0.0142], ["Si", 0.1671, 0.6678, 0.0579], ["Si", 0.3322, 0.9999, 0.058], ["Si", 0.1661, 0.1663, 0.0577], ["Si", 0.3327, 0.5005, 0.0575], ["Si", 0.4999, 0.8331, 0.0583], ["Si", 0.5001, 0.3336, 0.0577], ["Si", 0.666, 0.6664, 0.0578], ["Si", 0.8334, 0.0002, 0.0578], ["Si", 0.6661, 0.1671, 0.0583], ["Si", 0.8337, 0.4995, 0.0579], ["Si", 0.0004, 0.8338, 0.0576], ["Si", 0.9993, 0.3334, 0.0579], ["C", 0.1667, 0.5, 0.0725], ["C", 0.3333, 0.8333, 0.0725], ["C", 0.1667, 1.0, 0.0725], ["C", 0.3333, 0.3333, 0.0725], ["C", 0.5, 0.6667, 0.0725], ["C", 0.5, 0.1667, 0.0725], ["C", 0.6667, 0.5, 0.0725], ["C", 0.8333, 0.8333, 0.0725], ["C", 0.6667, 1.0, 0.0725], ["C", 0.8333, 0.3333, 0.0725], ["C", 0.0, 0.6667, 0.0725], ["C", 0.0, 0.1667, 0.0725], ["Si", 0.1667, 0.5, 0.1163], ["Si", 0.3333, 0.8333, 0.1163], ["Si", 0.1667, 1.0, 0.1163], ["Si", 0.3333, 0.3333, 0.1163], ["Si", 0.5, 0.6667, 0.1163], ["Si", 0.5, 0.1667, 0.1163], ["Si", 0.6667, 0.5, 0.1163], ["Si", 0.8333, 0.8333, 0.1163], ["Si", 0.6667, 1.0, 0.1163], ["Si", 0.8333, 0.3333, 0.1163], ["Si", 0.0, 0.6667, 0.1163], ["Si", 0.0, 0.1667, 0.1163], ["C", 0.1667, 0.6667, 0.1308], ["C", 0.3333, 0.0, 0.1308], ["C", 0.1667, 0.1667, 0.1308], ["C", 0.3333, 0.5, 0.1308], ["C", 0.5, 0.8333, 0.1308], ["C", 0.5, 0.3333, 0.1308], ["C", 0.6667, 0.6667, 0.1308], ["C", 0.8333, 0.0, 0.1308], ["C", 0.6667, 0.1667, 0.1308], ["C", 0.8333, 0.5, 0.1308], ["C", 0.0, 0.8333, 0.1308], ["C", 0.0, 0.3333, 0.1308], ["Si", 0.1667, 0.6667, 0.1744], ["Si", 0.3333, 0.0, 0.1744], ["Si", 0.1667, 0.1667, 0.1744], ["Si", 0.3333, 0.5, 0.1744], ["Si", 0.5, 0.8333, 0.1744], ["Si", 0.5, 0.3333, 0.1744], ["Si", 0.6667, 0.6667, 0.1744], ["Si", 0.8333, 0.0, 0.1744], ["Si", 0.6667, 0.1667, 0.1744], ["Si", 0.8333, 0.5, 0.1744], ["Si", 0.0, 0.8333, 0.1744], ["Si", 0.0, 0.3333, 0.1744], ["C", 1.0, 0.5, 0.1888], ["C", 0.1667, 0.8333, 0.1888], ["C", 0.0, 0.0, 0.1888], ["C", 0.1667, 0.3333, 0.1888], ["C", 0.3333, 0.6667, 0.1888], ["C", 0.3333, 0.1667, 0.1888], ["C", 0.5, 0.5, 0.1888], ["C", 0.6667, 0.8333, 0.1888], ["C", 0.5, 1.0, 0.1888], ["C", 0.6667, 0.3333, 0.1888], ["C", 0.8333, 0.6667, 0.1888], ["C", 0.8333, 0.1667, 0.1888], ["Si", 1.0, 0.5, 0.2325], ["Si", 0.1667, 0.8333, 0.2325], ["Si", 0.0, 0.0, 0.2325], ["Si", 0.1667, 0.3333, 0.2325], ["Si", 0.3333, 0.6667, 0.2325], ["Si", 0.3333, 0.1667, 0.2325], ["Si", 0.5, 0.5, 0.2325], ["Si", 0.6667, 0.8333, 0.2325], ["Si", 0.5, 1.0, 0.2325], ["Si", 0.6667, 0.3333, 0.2325], ["Si", 0.8333, 0.6667, 0.2325], ["Si", 0.8333, 0.1667, 0.2325], ["C", 0.1667, 0.6667, 0.2471], ["C", 0.3333, 0.0, 0.2471], ["C", 0.1667, 0.1667, 0.2471], ["C", 0.3333, 0.5, 0.2471], ["C", 0.5, 0.8333, 0.2471], ["C", 0.5, 0.3333, 0.2471], ["C", 0.6667, 0.6667, 0.2471], ["C", 0.8333, 0.0, 0.2471], ["C", 0.6667, 0.1667, 0.2471], ["C", 0.8333, 0.5, 0.2471], ["C", 0.0, 0.8333, 0.2471], ["C", 0.0, 0.3333, 0.2471], ["H", 0.1667, 0.6667, 0.2718], ["H", 0.3333, 0.0, 0.2718], ["H", 0.1667, 0.1667, 0.2718], ["H", 0.3333, 0.5, 0.2718], ["H", 0.5, 0.8333, 0.2718], ["H", 0.5, 0.3333, 0.2718], ["H", 0.6667, 0.6667, 0.2718], ["H", 0.8333, 0.0, 0.2718], ["H", 0.6667, 0.1667, 0.2718], ["H", 0.8333, 0.5, 0.2718], ["H", 0.0, 0.8333, 0.2718], ["H", 0.0, 0.3333, 0.2718], ["Ti", 0.2481, 0.9673, 0.8742], ["Sc", 0.6, 0.0043, 0.7587], ["O", 0.674, 0.3259, 0.6717], ["O", 0.3328, 0.1663, 0.9617], ["O", 0.6584, 0.8348, 0.9621], ["O", 0.8954, 0.2301, 0.7904], ["O", 0.1692, 0.0643, 0.8438], ["O", 0.3487, 0.6917, 0.6728], ["Ti", 0.8274, 0.8643, 0.7563], ["O", 0.8377, 0.497, 0.7889], ["O", 0.8536, 0.7532, 0.7886], ["Sc", 0.301, 0.4111, 0.9283], ["O", 0.3659, 0.143, 0.894], ["Sc", 0.3265, 0.8389, 0.7015], ["O", 0.7825, 0.6994, 0.9099], ["O", 0.0218, 0.0646, 0.7861], ["Sc", 0.5291, 0.9509, 0.8664], ["O", 0.8602, 0.6808, 0.8488], ["O", 0.3526, 0.029, 0.7244], ["O", 0.1504, 0.8743, 0.7883], ["O", 0.4854, 0.4919, 0.9611], ["O", 0.5738, 0.475, 0.777], ["Sc", 0.1871, 0.027, 0.7514], ["O", 0.0181, 0.2008, 0.8425], ["O", 0.8925, 0.2908, 0.9109], ["O", 0.9371, 0.4607, 0.8492], ["O", 0.4925, 0.9949, 0.9638], ["Sc", 0.7947, 0.3271, 0.8176], ["O", 0.1617, 0.8271, 0.6713], ["O", 0.4887, 0.8464, 0.7277], ["Sc", 0.6967, 0.5697, 0.814], ["O", 0.5569, 0.7973, 0.8901], ["O", 0.8536, 0.5034, 0.7247], ["O", 0.988, 0.9938, 0.9605], ["O", 0.9779, 0.4993, 0.6717], ["O", 0.1464, 0.6863, 0.7278], ["O", 0.0756, 0.9319, 0.8937], ["O", 0.5914, 0.0666, 0.9094], ["Ti", 0.7272, 0.2531, 0.9247], ["Ti", 0.0369, 0.0914, 0.8754], ["Sc", 0.68, 0.3866, 0.7539], ["O", 0.8339, 0.6717, 0.6696], ["O", 0.8744, 0.0081, 0.8996], ["Ti", 0.8491, 0.3535, 0.7], ["O", 0.4838, 0.0174, 0.672], ["Sc", 0.3709, 0.0401, 0.935], ["O", 0.6344, 0.2103, 0.7809], ["O", 0.3591, 0.1926, 0.6708], ["O", 0.0253, 0.6536, 0.9086], ["O", 0.7047, 0.0894, 0.8382], ["Sc", 0.0097, 0.6826, 0.7671], ["Sc", 0.46, 0.142, 0.8064], ["O", 0.8522, 0.1968, 0.6722], ["Ti", 0.4984, 0.1744, 0.6997], ["Sc", 0.5316, 0.8587, 0.9346], ["O", 0.7215, 0.9356, 0.7846], ["Sc", 0.9688, 0.817, 0.9332], ["O", 0.6054, 0.3367, 0.8329], ["O", 0.0057, 0.0079, 0.6702], ["O", 0.6651, 0.8406, 0.6707], ["O", 0.6668, 0.3702, 0.9024], ["Sc", 0.7428, 0.7895, 0.8755], ["O", 0.1419, 0.2324, 0.9038], ["O", 0.6892, 0.7389, 0.7343], ["Sc", 0.0103, 0.8717, 0.8219], ["O", 0.3215, 0.19, 0.7846], ["Ti", 0.8372, 0.0595, 0.8179], ["O", 0.6746, 0.3406, 0.9611], ["Ti", 0.9797, 0.6244, 0.8662], ["O", 0.8104, 0.1653, 0.9625], ["O", 0.3127, 0.8717, 0.9022], ["O", 0.3411, 0.6954, 0.9607], ["O", 0.2453, 0.5547, 0.9088], ["O", 0.1473, 0.3197, 0.9622], ["Sc", 0.3809, 0.3779, 0.7593], ["O", 0.1643, 0.324, 0.6703], ["O", 0.5999, 0.6419, 0.8443], ["O", 0.0384, 0.5218, 0.9616], ["O", 0.3824, 0.7477, 0.8398], ["O", 0.9965, 0.8405, 0.736], ["Sc", 0.5348, 0.7072, 0.7019], ["O", 0.3966, 0.009, 0.8436], ["Sc", 0.1979, 0.2446, 0.8182], ["Ti", 0.2837, 0.7957, 0.8114], ["O", 0.3574, 0.5129, 0.7274], ["O", 0.8779, 0.0524, 0.7352], ["O", 0.1746, 0.1979, 0.7289], ["O", 0.4302, 0.9391, 0.7877], ["O", 0.6719, 0.2119, 0.7223], ["Sc", 0.6566, 0.5145, 0.9328], ["O", 0.3482, 0.3854, 0.8457], ["O", 0.8703, 0.9318, 0.8419], ["O", 0.1366, 0.7823, 0.8451], ["O", 0.1927, 0.3683, 0.778], ["O", 0.0043, 0.3447, 0.7284], ["Sc", 0.192, 0.5345, 0.7461], ["O", 0.4952, 0.5194, 0.6711], ["O", 0.4871, 0.3222, 0.724], ["O", 0.168, 0.8374, 0.9591], ["Sc", 0.4136, 0.591, 0.8637], ["Ti", 0.1658, 0.6414, 0.932], ["Sc", 0.3378, 0.3517, 0.6947], ["O", 0.1762, 0.6389, 0.7863], ["Sc", 0.964, 0.1648, 0.9341], ["O", 0.8301, 0.6548, 0.9633], ["Ti", 0.0102, 0.2099, 0.7615], ["Sc", 0.9819, 0.6998, 0.6983], ["O", 0.4777, 0.4801, 0.9007], ["Sc", 0.4933, 0.3366, 0.8724], ["Sc", 0.9962, 0.1489, 0.696]]}, "structure_after_r2scan": {"lattice_angstrom": [[9.228, 5.328, 0.0], [-9.228, 5.328, 0.0], [0.0, 0.0, 43.31]], "sites_fractional": [["Si", 0.0003, 0.5008, 0.6322], ["Si", 0.1667, 0.8319, 0.6334], ["Si", 0.0026, 0.9995, 0.6329], ["Si", 0.169, 0.3324, 0.6328], ["Si", 0.3378, 0.6689, 0.6344], ["Si", 0.3379, 0.168, 0.6324], ["Si", 0.5036, 0.5048, 0.6329], ["Si", 0.6695, 0.8358, 0.6336], ["Si", 0.4996, 0.0003, 0.6333], ["Si", 0.6698, 0.3349, 0.6315], ["Si", 0.8337, 0.6678, 0.6327], ["Si", 0.8373, 0.1691, 0.6331], ["C", 0.1691, 0.6665, 0.6192], ["C", 0.3335, 0.9997, 0.6187], ["C", 0.1703, 0.167, 0.6184], ["C", 0.3345, 0.5012, 0.619], ["C", 0.5018, 0.8355, 0.6189], ["C", 0.5033, 0.3364, 0.6186], ["C", 0.6684, 0.669, 0.6182], ["C", 0.8362, 0.0026, 0.6189], ["C", 0.6684, 0.1662, 0.6189], ["C", 0.8345, 0.5009, 0.6177], ["C", 0.0019, 0.8334, 0.6184], ["C", 0.0029, 0.3349, 0.6186], ["Si", 0.1672, 0.6664, 0.5751], ["Si", 0.3328, 0.9995, 0.5748], ["Si", 0.1674, 0.1665, 0.5748], ["Si", 0.3334, 0.5004, 0.5751], ["Si", 0.5001, 0.8337, 0.5751], ["Si", 0.5007, 0.3342, 0.5747], ["Si", 0.6668, 0.667, 0.5748], ["Si", 0.8335, 0.0004, 0.575], ["Si", 0.6669, 0.1659, 0.5748], ["Si", 0.8334, 0.5002, 0.5744], ["Si", 0.0004, 0.8334, 0.5749], ["Si", 0.0007, 0.3336, 0.5747], ["C", 0.1667, 0.5, 0.5602], ["C", 0.3333, 0.8333, 0.5602], ["C", 0.1667, 1.0, 0.5602], ["C", 0.3333, 0.3333, 0.5602], ["C", 0.5, 0.6667, 0.5602], ["C", 0.5, 0.1667, 0.5602], ["C", 0.6667, 0.5, 0.5602], ["C", 0.8333, 0.8333, 0.5602], ["C", 0.6667, 1.0, 0.5602], ["C", 0.8333, 0.3333, 0.5602], ["C", 0.0, 0.6667, 0.5602], ["C", 0.0, 0.1667, 0.5602], ["Si", 0.1667, 0.5, 0.5165], ["Si", 0.3333, 0.8333, 0.5165], ["Si", 0.1667, 1.0, 0.5165], ["Si", 0.3333, 0.3333, 0.5165], ["Si", 0.5, 0.6667, 0.5165], ["Si", 0.5, 0.1667, 0.5165], ["Si", 0.6667, 0.5, 0.5165], ["Si", 0.8333, 0.8333, 0.5165], ["Si", 0.6667, 1.0, 0.5165], ["Si", 0.8333, 0.3333, 0.5165], ["Si", 0.0, 0.6667, 0.5165], ["Si", 0.0, 0.1667, 0.5165], ["C", 0.1667, 0.6667, 0.5019], ["C", 0.3333, 0.0, 0.5019], ["C", 0.1667, 0.1667, 0.5019], ["C", 0.3333, 0.5, 0.5019], ["C", 0.5, 0.8333, 0.5019], ["C", 0.5, 0.3333, 0.5019], ["C", 0.6667, 0.6667, 0.5019], ["C", 0.8333, 0.0, 0.5019], ["C", 0.6667, 0.1667, 0.5019], ["C", 0.8333, 0.5, 0.5019], ["C", 0.0, 0.8333, 0.5019], ["C", 0.0, 0.3333, 0.5019], ["Si", 0.1667, 0.6667, 0.4583], ["Si", 0.3333, 0.0, 0.4583], ["Si", 0.1667, 0.1667, 0.4583], ["Si", 0.3333, 0.5, 0.4583], ["Si", 0.5, 0.8333, 0.4583], ["Si", 0.5, 0.3333, 0.4583], ["Si", 0.6667, 0.6667, 0.4583], ["Si", 0.8333, 0.0, 0.4583], ["Si", 0.6667, 0.1667, 0.4583], ["Si", 0.8333, 0.5, 0.4583], ["Si", 0.0, 0.8333, 0.4583], ["Si", 0.0, 0.3333, 0.4583], ["C", 1.0, 0.5, 0.4439], ["C", 0.1667, 0.8333, 0.4439], ["C", 0.0, 0.0, 0.4439], ["C", 0.1667, 0.3333, 0.4439], ["C", 0.3333, 0.6667, 0.4439], ["C", 0.3333, 0.1667, 0.4439], ["C", 0.5, 0.5, 0.4439], ["C", 0.6667, 0.8333, 0.4439], ["C", 0.5, 1.0, 0.4439], ["C", 0.6667, 0.3333, 0.4439], ["C", 0.8333, 0.6667, 0.4439], ["C", 0.8333, 0.1667, 0.4439], ["Si", 1.0, 0.5, 0.4002], ["Si", 0.1667, 0.8333, 0.4002], ["Si", 0.0, 0.0, 0.4002], ["Si", 0.1667, 0.3333, 0.4002], ["Si", 0.3333, 0.6667, 0.4002], ["Si", 0.3333, 0.1667, 0.4002], ["Si", 0.5, 0.5, 0.4002], ["Si", 0.6667, 0.8333, 0.4002], ["Si", 0.5, 1.0, 0.4002], ["Si", 0.6667, 0.3333, 0.4002], ["Si", 0.8333, 0.6667, 0.4002], ["Si", 0.8333, 0.1667, 0.4002], ["C", 0.1667, 0.6667, 0.3856], ["C", 0.3333, 0.0, 0.3856], ["C", 0.1667, 0.1667, 0.3856], ["C", 0.3333, 0.5, 0.3856], ["C", 0.5, 0.8333, 0.3856], ["C", 0.5, 0.3333, 0.3856], ["C", 0.6667, 0.6667, 0.3856], ["C", 0.8333, 0.0, 0.3856], ["C", 0.6667, 0.1667, 0.3856], ["C", 0.8333, 0.5, 0.3856], ["C", 0.0, 0.8333, 0.3856], ["C", 0.0, 0.3333, 0.3856], ["H", 0.1667, 0.6667, 0.3609], ["H", 0.3333, 0.0, 0.3609], ["H", 0.1667, 0.1667, 0.3609], ["H", 0.3333, 0.5, 0.3609], ["H", 0.5, 0.8333, 0.3609], ["H", 0.5, 0.3333, 0.3609], ["H", 0.6667, 0.6667, 0.3609], ["H", 0.8333, 0.0, 0.3609], ["H", 0.6667, 0.1667, 0.3609], ["H", 0.8333, 0.5, 0.3609], ["H", 0.0, 0.8333, 0.3609], ["H", 0.0, 0.3333, 0.3609], ["Si", 0.0007, 0.5003, 0.0002], ["Si", 0.1622, 0.836, 0.9994], ["Si", 0.9966, 0.0001, 0.0007], ["Si", 0.1625, 0.3334, 0.9995], ["Si", 0.33, 0.6692, 0.9983], ["Si", 0.3327, 0.1709, 0.9992], ["Si", 0.5004, 0.4999, 0.9994], ["Si", 0.6641, 0.8329, 0.9993], ["Si", 0.4957, 0.9991, 0.9997], ["Si", 0.6686, 0.3326, 0.9992], ["Si", 0.8312, 0.6654, 0.0014], ["Si", 0.8283, 0.1648, 0.0004], ["C", 0.1659, 0.6699, 0.0138], ["C", 0.3307, 0.0021, 0.0137], ["C", 0.1654, 0.1683, 0.014], ["C", 0.3315, 0.5014, 0.0127], ["C", 0.4968, 0.8329, 0.0137], ["C", 0.5011, 0.3338, 0.0139], ["C", 0.6644, 0.6667, 0.0144], ["C", 0.8303, 0.9995, 0.0146], ["C", 0.6627, 0.1649, 0.0142], ["C", 0.8333, 0.4989, 0.0145], ["C", 0.9974, 0.8339, 0.0149], ["C", 0.9972, 0.3321, 0.0145], ["Si", 0.1668, 0.6676, 0.0577], ["Si", 0.3328, 0.0005, 0.0577], ["Si", 0.1666, 0.167, 0.0579], ["Si", 0.333, 0.5005, 0.0574], ["Si", 0.4991, 0.8329, 0.0577], ["Si", 0.5004, 0.3332, 0.0577], ["Si", 0.666, 0.6667, 0.058], ["Si", 0.8325, 0.9996, 0.0581], ["Si", 0.6657, 0.1663, 0.0579], ["Si", 0.8333, 0.4994, 0.0581], ["Si", 0.9997, 0.8334, 0.0583], ["Si", 0.9995, 0.3328, 0.0581], ["C", 0.1667, 0.5, 0.0725], ["C", 0.3333, 0.8333, 0.0725], ["C", 0.1667, 1.0, 0.0725], ["C", 0.3333, 0.3333, 0.0725], ["C", 0.5, 0.6667, 0.0725], ["C", 0.5, 0.1667, 0.0725], ["C", 0.6667, 0.5, 0.0725], ["C", 0.8333, 0.8333, 0.0725], ["C", 0.6667, 1.0, 0.0725], ["C", 0.8333, 0.3333, 0.0725], ["C", 0.0, 0.6667, 0.0725], ["C", 0.0, 0.1667, 0.0725], ["Si", 0.1667, 0.5, 0.1163], ["Si", 0.3333, 0.8333, 0.1163], ["Si", 0.1667, 1.0, 0.1163], ["Si", 0.3333, 0.3333, 0.1163], ["Si", 0.5, 0.6667, 0.1163], ["Si", 0.5, 0.1667, 0.1163], ["Si", 0.6667, 0.5, 0.1163], ["Si", 0.8333, 0.8333, 0.1163], ["Si", 0.6667, 1.0, 0.1163], ["Si", 0.8333, 0.3333, 0.1163], ["Si", 0.0, 0.6667, 0.1163], ["Si", 0.0, 0.1667, 0.1163], ["C", 0.1667, 0.6667, 0.1308], ["C", 0.3333, 0.0, 0.1308], ["C", 0.1667, 0.1667, 0.1308], ["C", 0.3333, 0.5, 0.1308], ["C", 0.5, 0.8333, 0.1308], ["C", 0.5, 0.3333, 0.1308], ["C", 0.6667, 0.6667, 0.1308], ["C", 0.8333, 0.0, 0.1308], ["C", 0.6667, 0.1667, 0.1308], ["C", 0.8333, 0.5, 0.1308], ["C", 0.0, 0.8333, 0.1308], ["C", 0.0, 0.3333, 0.1308], ["Si", 0.1667, 0.6667, 0.1744], ["Si", 0.3333, 0.0, 0.1744], ["Si", 0.1667, 0.1667, 0.1744], ["Si", 0.3333, 0.5, 0.1744], ["Si", 0.5, 0.8333, 0.1744], ["Si", 0.5, 0.3333, 0.1744], ["Si", 0.6667, 0.6667, 0.1744], ["Si", 0.8333, 0.0, 0.1744], ["Si", 0.6667, 0.1667, 0.1744], ["Si", 0.8333, 0.5, 0.1744], ["Si", 0.0, 0.8333, 0.1744], ["Si", 0.0, 0.3333, 0.1744], ["C", 1.0, 0.5, 0.1888], ["C", 0.1667, 0.8333, 0.1888], ["C", 0.0, 0.0, 0.1888], ["C", 0.1667, 0.3333, 0.1888], ["C", 0.3333, 0.6667, 0.1888], ["C", 0.3333, 0.1667, 0.1888], ["C", 0.5, 0.5, 0.1888], ["C", 0.6667, 0.8333, 0.1888], ["C", 0.5, 1.0, 0.1888], ["C", 0.6667, 0.3333, 0.1888], ["C", 0.8333, 0.6667, 0.1888], ["C", 0.8333, 0.1667, 0.1888], ["Si", 1.0, 0.5, 0.2325], ["Si", 0.1667, 0.8333, 0.2325], ["Si", 0.0, 0.0, 0.2325], ["Si", 0.1667, 0.3333, 0.2325], ["Si", 0.3333, 0.6667, 0.2325], ["Si", 0.3333, 0.1667, 0.2325], ["Si", 0.5, 0.5, 0.2325], ["Si", 0.6667, 0.8333, 0.2325], ["Si", 0.5, 1.0, 0.2325], ["Si", 0.6667, 0.3333, 0.2325], ["Si", 0.8333, 0.6667, 0.2325], ["Si", 0.8333, 0.1667, 0.2325], ["C", 0.1667, 0.6667, 0.2471], ["C", 0.3333, 0.0, 0.2471], ["C", 0.1667, 0.1667, 0.2471], ["C", 0.3333, 0.5, 0.2471], ["C", 0.5, 0.8333, 0.2471], ["C", 0.5, 0.3333, 0.2471], ["C", 0.6667, 0.6667, 0.2471], ["C", 0.8333, 0.0, 0.2471], ["C", 0.6667, 0.1667, 0.2471], ["C", 0.8333, 0.5, 0.2471], ["C", 0.0, 0.8333, 0.2471], ["C", 0.0, 0.3333, 0.2471], ["H", 0.1667, 0.6667, 0.2718], ["H", 0.3333, 0.0, 0.2718], ["H", 0.1667, 0.1667, 0.2718], ["H", 0.3333, 0.5, 0.2718], ["H", 0.5, 0.8333, 0.2718], ["H", 0.5, 0.3333, 0.2718], ["H", 0.6667, 0.6667, 0.2718], ["H", 0.8333, 0.0, 0.2718], ["H", 0.6667, 0.1667, 0.2718], ["H", 0.8333, 0.5, 0.2718], ["H", 0.0, 0.8333, 0.2718], ["H", 0.0, 0.3333, 0.2718], ["Ti", 0.2829, 0.9498, 0.874], ["Sc", 0.6166, 0.9779, 0.7595], ["O", 0.6751, 0.3236, 0.6702], ["O", 0.3334, 0.1779, 0.9606], ["O", 0.6545, 0.8326, 0.9617], ["O", 0.922, 0.2085, 0.7933], ["O", 0.1834, 0.0328, 0.8461], ["O", 0.352, 0.6806, 0.6724], ["Ti", 0.8424, 0.8443, 0.7566], ["O", 0.856, 0.4719, 0.7877], ["O", 0.8681, 0.7287, 0.7884], ["Sc", 0.33, 0.3631, 0.9315], ["O", 0.3945, 0.1326, 0.8942], ["Sc", 0.3314, 0.8221, 0.7014], ["O", 0.8218, 0.6712, 0.9069], ["O", 0.0439, 0.0389, 0.7871], ["Sc", 0.5557, 0.9326, 0.8675], ["O", 0.8866, 0.6599, 0.8474], ["O", 0.3556, 0.0116, 0.7247], ["O", 0.1664, 0.8516, 0.7883], ["O", 0.503, 0.4895, 0.9616], ["O", 0.5922, 0.4515, 0.7776], ["Sc", 0.1937, 0.0086, 0.7539], ["O", 0.0381, 0.1704, 0.8456], ["O", 0.9336, 0.3016, 0.9136], ["O", 0.9658, 0.4441, 0.8477], ["O", 0.4819, 0.9913, 0.9613], ["Sc", 0.8191, 0.3052, 0.8169], ["O", 0.1655, 0.8185, 0.6716], ["O", 0.4962, 0.8302, 0.7272], ["Sc", 0.7181, 0.5446, 0.8142], ["O", 0.5756, 0.7729, 0.8901], ["O", 0.8574, 0.4866, 0.7235], ["O", 0.9911, 0.9998, 0.9628], ["O", 0.9796, 0.494, 0.6706], ["O", 0.1547, 0.6664, 0.7277], ["O", 0.131, 0.9229, 0.9016], ["O", 0.6522, 0.0563, 0.908], ["Ti", 0.7526, 0.2411, 0.9253], ["Ti", 0.0634, 0.0635, 0.8775], ["Sc", 0.6942, 0.3631, 0.7537], ["O", 0.838, 0.6654, 0.6699], ["O", 0.9043, 0.9658, 0.9035], ["Ti", 0.8283, 0.3411, 0.6944], ["O", 0.4857, 0.0068, 0.6716], ["Sc", 0.3275, 0.0126, 0.9364], ["O", 0.6571, 0.1836, 0.7796], ["O", 0.36, 0.1821, 0.6708], ["O", 0.0867, 0.6228, 0.9055], ["O", 0.7275, 0.0694, 0.8384], ["Sc", 0.0253, 0.6622, 0.7667], ["Sc", 0.4841, 0.12, 0.8058], ["O", 0.8542, 0.1909, 0.672], ["Ti", 0.4919, 0.1544, 0.7001], ["Sc", 0.5254, 0.8502, 0.9329], ["O", 0.7395, 0.9126, 0.7858], ["Sc", 0.9686, 0.8295, 0.9348], ["O", 0.6307, 0.3122, 0.8321], ["O", 0.0053, 0.0047, 0.6703], ["O", 0.6679, 0.8344, 0.6707], ["O", 0.7005, 0.3576, 0.9021], ["Sc", 0.7555, 0.7545, 0.8754], ["O", 0.1568, 0.2, 0.9065], ["O", 0.7007, 0.726, 0.7341], ["Sc", 0.0274, 0.8484, 0.8216], ["O", 0.3429, 0.1697, 0.7857], ["Ti", 0.8579, 0.0361, 0.819], ["O", 0.6829, 0.3346, 0.961], ["Ti", 0.0049, 0.6021, 0.8662], ["O", 0.8219, 0.1609, 0.9625], ["O", 0.3693, 0.8767, 0.9005], ["O", 0.3242, 0.6762, 0.9592], ["O", 0.2795, 0.5053, 0.9082], ["O", 0.1564, 0.3301, 0.9609], ["Sc", 0.3985, 0.361, 0.7602], ["O", 0.1684, 0.3173, 0.6711], ["O", 0.6139, 0.599, 0.8465], ["O", 0.0191, 0.5032, 0.9628], ["O", 0.398, 0.7161, 0.8397], ["O", 0.0076, 0.8226, 0.7364], ["Sc", 0.5456, 0.6949, 0.7016], ["O", 0.4245, 0.9911, 0.8432], ["Sc", 0.2167, 0.2196, 0.8198], ["Ti", 0.303, 0.77, 0.8127], ["O", 0.3733, 0.4996, 0.7286], ["O", 0.8934, 0.0357, 0.7368], ["O", 0.1873, 0.1834, 0.7305], ["O", 0.4493, 0.9133, 0.7883], ["O", 0.673, 0.1977, 0.72], ["Sc", 0.6801, 0.5011, 0.9334], ["O", 0.3635, 0.3534, 0.8485], ["O", 0.884, 0.9033, 0.8432], ["O", 0.1618, 0.7641, 0.8461], ["O", 0.2161, 0.348, 0.781], ["O", 0.0315, 0.3278, 0.7326], ["Sc", 0.2075, 0.5187, 0.7467], ["O", 0.4966, 0.5083, 0.671], ["O", 0.4941, 0.3077, 0.7238], ["O", 0.1559, 0.8519, 0.9613], ["Sc", 0.424, 0.5572, 0.8675], ["Ti", 0.1564, 0.5462, 0.9319], ["Sc", 0.3417, 0.3407, 0.6955], ["O", 0.1911, 0.617, 0.7869], ["Sc", 0.9761, 0.1514, 0.9344], ["O", 0.8309, 0.6624, 0.9639], ["Ti", 0.0361, 0.1984, 0.7621], ["Sc", 0.9862, 0.6856, 0.6979], ["O", 0.5067, 0.4551, 0.9027], ["Sc", 0.5262, 0.3206, 0.8726], ["Sc", 0.9975, 0.1422, 0.6971]]}, "definitions": "The barrier for holes is the channel's valence edge less the insulator's, and that for electrons is the insulator's conduction edge less the channel's. By our own rule, the glass's valence edge passes over one filled level for every 20 anions, which in oxides usually puts it 0.2 to 0.7 eV under the highest, and with nitrogen can put it further. Its conduction edge passes over up to as many empty levels that are spread over fewer than ten atoms.", "run_times": ["r²SCAN and HSE06 on the channel's crystal (8 atoms): 8 s on 16 vCPUs (Intel Xeon).", "melt, quench and vibrations of the glass with PET-MAD, 6 runs (106 atoms): 1,505 to 1,633 s each on 4 vCPUs (AMD EPYC).", "r²SCAN relaxation of the glass in the DFT code, 6 runs (106 atoms): 183 to 1,069 s each on 16 vCPUs (Intel Xeon).", "levels of the glass in the DFT code, once with HSE06 and twice with dielectric-dependent PBE0, 6 runs (106 atoms): 394 to 716 s each on 16 vCPUs (Intel Xeon).", "melt and quench of the insulator on the channel with PET-MAD, 10 runs (278 atoms): 674 to 1,589 s each on 16 vCPUs (AMD EPYC, Intel Xeon).", "r²SCAN relaxation of the stack in the DFT code, 10 runs (374 atoms): 216 to 504 s each on 16 vCPUs (Intel Xeon)."]}